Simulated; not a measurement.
{"formula": "Ca2Co", "space_group": "C2/m", "property": "orbital make-up of the electronic states", "method": {"name": "r²SCAN+rVV10, with Löwdin's projections of the states", "program": "our DFT code", "known_error": "In our tests on 61 crystals, our DFT code and VASP agreed within 0.05 eV on a centre and 1 point on a share nine times in ten, but another choice of orbitals often changes a share by 10 to 60% of itself, and typically moves a centre by 0.1 eV, or by 0.3 for an early metal's d and 0.7 for a metal's p."}, "notes": ["Our DFT code projects the states on free atoms' orbitals, made orthogonal by Löwdin's method, and our own script averages over energy, so counts and shares are approximate.", "A shell's centre is the mean energy of the middle 80% of its filled states, over all its element's atoms, and its marks are the means around their 10% and 90% points. Its count includes its share of the bonds, so a formally empty shell has one too.", "Energies are from the Fermi level, and states are counted down to −12 eV. A shell may have gaps between its marks, so its centre is a mean and needn't be a level. Weight in a distant band can pull a mark far out, and the centre too.", "Densities of states are of both spins, and are converged to about 5%, except beside narrow peaks and in dips. Those at the Fermi level are averaged over about 0.1 eV, so beside a steep edge they take in its tail.", "The rest of the states lies in shells that aren't named, such as most elements' outer s, or in no orbital, as between the atoms. Most metals' empty p shells aren't projected on, so their neighbours' counts and shares take in part of that weight.", "The empty d shell of Ca is projected on for the shares, and not for the counts.", "The d shell of Ca is wide enough to take in part of the neighbours' states, so its weight at the Fermi level can be too high.", "The remaining notes are on the crystal's structure and ground state.", "r²SCAN puts the magnetic metals Cr, Fe and Co too low in energy beside many of their compounds, so one that has been made can seem unstable, most of all where that element is among its competing phases.", "r²SCAN+rVV10 can give a metal moments that are too large, or that the real one lacks, and can choose the wrong order."], "structure": {"cell": {"a": 15.285, "b": 3.987, "c": 6.006, "beta": 101.67}, "sites": [["Ca", "4i", 0.086, 0, 0.2951], ["Ca", "4i", 0.3384, 0, 0.175], ["Co", "4i", 0.2617, 0, 0.5853]], "relaxed_in": "r²SCAN+rVV10", "starting_structure": "a calculated one from the Open Quantum Materials Database"}, "values": {"filled_shells": {"Co 3d": {"electrons_per_atom": 8.0, "centre_eV": -2.17, "lower_mark_eV": -3.6, "upper_mark_eV": -0.8}}, "states_at_the_fermi_level_per_eV_per_atom": 0.76, "mean_states_per_eV_per_atom_in_ranges_from_the_fermi_level": {"−1.5 to 0 eV": 0.96, "−0.3 to 0 eV": 0.71, "0 to 0.3 eV": 0.79, "0 to 1.5 eV": 1.02}, "shares_at_the_fermi_level_percent": {"Ca 3d": 42, "Co 3d": 29, "the rest": 29}, "states_at_the_fermi_level_per_eV_per_atom_of_its_element": {"Ca 3d": 0.48, "Co 3d": 0.67}}, "ground_state": {"method": "r²SCAN+rVV10", "program": "our DFT code", "energy_above_hull_meV_per_atom": 129, "magnetic_order": "antiferromagnetic"}, "notes_on_the_results": {"notes": ["Within 1.5 eV of the Fermi level the density of states, per eV and atom and averaged over about 0.1 eV, is highest (1.42) at +1.15 eV. Within 1.5 eV of the Fermi level it is lowest (0.66) at −0.30 eV."]}, "run_times": {"this_property": ["Our DFT code, r²SCAN+rVV10 single point with density of states, 2 runs (12 atoms, 9×9×9 k-mesh, 17×17×17 k-mesh for the density of states, spin-polarised): 9.9 to 11 min each on 16 vCPUs.", "Of these, the runs added for the analysis of the shells (methods run: r²SCAN+rVV10) used 2.6 vCPU-hours.", "Of these, the runs added for the analysis of the Fermi level (methods run: r²SCAN+rVV10) used 2.9 vCPU-hours.", "A calculation may also rest on runs that weren't added for it."]}}